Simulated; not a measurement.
{"formula": "SrTiO3", "space_group": "Pm-3m", "property": "a dopant's or impurity's charge states, levels and formation energy", "of": {"defect": "Rh on Sr's site"}, "series": ["Guests on Sr's site in SrTiO3 (Pm-3m)", "Rh on Sr's site in different crystals"], "results": {"r²SCAN": {"method": {"name": "r²SCAN supercell at one k-point, searched from several starting structures in PBEsol, corrected for its size, and set against HSE06's band edges, with the energies of the states that are stable or nearly so from a larger supercell of 130 atoms", "program": "VASP 6.6.1 for the supercells and the alignment of the band edges, and our DFT code for the host's permittivities, gap in HSE06 and competing phases, with our own scripts for the search, the relaxations and the size correction", "known_error": "As it's run here, against 33 measured levels of 4d and 5d metals on a site (21 in Si or Ge), this method was 0.18 eV off on average, or 14% of the gap (35% at worst), and mostly too high, where guessing mid-gap is 26% off. Any that it didn't find in the gap (5) count as at its edge. That passed our mark. The tests of the method as it's run here weren't blind: the calculation, and our rules for which values count, were refined after results on those cases had been seen, though nothing was fitted to them. Formation energies were checked only for 8 interstitial 3d metals in Si, and were 0.43 eV (16%) from measured ones on average, and mostly too low.", "formation_energies": "They are VASP's, all lowered by 0.04 eV, which is our DFT code's difference from it on single points at a charge of +1, each with its own elements. That is because VASP's PAW files here are lighter."}, "values": {"host_band_gap_in_HSE06_eV": 3.33, "stable_charges": [3, 2, 1, 0, -1], "further_charges_may_be_stable": true, "transition_levels": [{"charges": "+3/+2", "above_valence_band_eV": 0.7, "below_conduction_band_eV": 2.63}, {"charges": "+2/+1", "above_valence_band_eV": 0.97, "below_conduction_band_eV": 2.36}, {"charges": "+1/0", "above_valence_band_eV": 2.41, "below_conduction_band_eV": 0.92}, {"charges": "0/-1", "above_valence_band_eV": 2.47, "below_conduction_band_eV": 0.86}], "formation_energy_with_fermi_level_at_valence_band_top_eV": {"+3": -2.18, "+2": -1.48, "+1": -0.51, "0": 1.9, "-1": 4.37}, "formation_energy_with_fermi_level_in_mid_gap_eV": 1.15, "growth_for_these_energies": {"favours_the_defect": "most", "chemical_potentials_from_elements_at_0_K_eV": {"Rh": 0.0, "Sr": -5.76}, "in_equilibrium_with": ["elemental Rh", "solid Rh₂O₃ from the Materials Project", "solid TiO₂ from the Materials Project"]}, "unpaired_electrons": {"+3": 0, "+2": 1, "+1": 0, "0": 1, "-1": 0}, "capture_of_a_carrier": {"charge_before": 2, "captures": "electron", "zero_phonon_line_eV": 2.36, "relaxation_energy_eV": 0.68, "mean_phonon_energy_meV": 71, "huang_rhys_factor": 9.6, "classical_barrier_to_nonradiative_capture_eV": 1.04, "emission_peak_if_radiative_eV": 1.68, "emission_width_at_300_K_eV": 0.55}}, "bader_charges": {"method": "Bader's partition of r²SCAN's density in our DFT code, on VASP's structures and spins, in units of e. They are usually much smaller than formal charges.", "by_the_cell's_charge": {"+3": {"guest": 1.67, "atom_that_it_replaces": 1.63, "nearest_neighbours": [{"element": "O", "count": 6, "mean_charge": -1.1, "in_the_perfect_crystal": -1.32}]}, "+2": {"guest": 1.56, "atom_that_it_replaces": 1.63, "nearest_neighbours": [{"element": "O", "count": 5, "mean_charge": -1.16, "in_the_perfect_crystal": -1.32}]}, "+1": {"guest": 1.29, "atom_that_it_replaces": 1.63, "nearest_neighbours": [{"element": "O", "count": 5, "mean_charge": -1.2, "in_the_perfect_crystal": -1.32}]}, "0": {"guest": 1.02, "atom_that_it_replaces": 1.63, "nearest_neighbours": [{"element": "O", "count": 5, "mean_charge": -1.25, "in_the_perfect_crystal": -1.32}]}, "−1": {"guest": 0.55, "atom_that_it_replaces": 1.63, "nearest_neighbours": [{"element": "O", "count": 4, "mean_charge": -1.24, "in_the_perfect_crystal": -1.32}]}}}, "second_code": {"method": "Our DFT code repeated the stable states in r²SCAN as single points on VASP's structures and spins, with its own PAW files and its own energies of the elements. It then searched each for a lower electronic state, with the spin free and the atoms held. The structures, the band edges, any change in a larger supercell and any hydrogen-like estimate are taken from the first calculation, so those aren't checked.", "levels_above_valence_band": {"(+3/+2)": {"VASP_eV": 0.7, "dft_eV": 0.71, "difference_as_percent_of_the_gap": 0.4}, "(+2/+1)": {"VASP_eV": 0.97, "dft_eV": 1.04, "difference_as_percent_of_the_gap": 2.2}, "(+1/0)": {"VASP_eV": 2.41, "dft_eV": 2.44, "difference_as_percent_of_the_gap": 0.8}, "(0/−1)": {"VASP_eV": 2.47, "dft_eV": 2.4, "difference_as_percent_of_the_gap": -2.1}}, "formation_energy_from_the_elements_in_mid_gap": {"VASP_eV": 6.95, "dft_eV": 6.91, "difference_as_percent": -0.6}, "search_by_charge": {"+3": "It found no state more than 0.05 eV lower.", "+2": "It found no state more than 0.05 eV lower.", "+1": "It found no state more than 0.05 eV lower.", "0": "It found no state more than 0.05 eV lower.", "−1": "It found no state more than 0.05 eV lower."}}, "g0w0": {"method": "Our DFT code ran G₀W₀ from r²SCAN, without spin–orbit coupling, on the host's own cell, with a k-mesh of 4×4×4, and on the defect's closed shells, with the supercell's 60 sites and one k-point. A closed shell's quasiparticle gives the level with the atoms held, and our own code corrects that for the cell's size, taking its charge as a point. VASP's energy of the relaxation that follows is added where an electron leaves, and subtracted where one arrives. A level that takes several electrons at once is the mean of its steps. These levels weren't converged in the cell's size or checked against measurements, and a d or f level can depend strongly on the functional from which G₀W₀ starts.", "host's_gap_eV": 3.41, "levels": {"(+3/+2)": {"r²SCAN's_level_as_percent_of_HSE06's_gap": 21, "G₀W₀'s_level_above_its_valence_band_eV": 0.54, "as_percent_of_its_gap": 16, "steps": [{"from_charge": 3, "to_charge": 2, "G₀W₀'s_level_with_the_atoms_held_eV": 1.77, "r²SCAN's_relaxation_energy_eV": 1.21, "change_in_a_larger_supercell_eV": -0.02}]}, "(+2/+1)": {"r²SCAN's_level_as_percent_of_HSE06's_gap": 29, "G₀W₀'s_level_above_its_valence_band_eV": 0.72, "as_percent_of_its_gap": 21, "steps": [{"from_charge": 1, "to_charge": 2, "G₀W₀'s_level_with_the_atoms_held_eV": 0.04, "r²SCAN's_relaxation_energy_eV": 0.71, "change_in_a_larger_supercell_eV": -0.03}]}, "(+1/0)": {"r²SCAN's_level_as_percent_of_HSE06's_gap": 72, "G₀W₀'s_level_above_its_valence_band_eV": 2.42, "as_percent_of_its_gap": 71, "steps": [{"from_charge": 1, "to_charge": 0, "G₀W₀'s_level_with_the_atoms_held_eV": 3.33, "r²SCAN's_relaxation_energy_eV": 0.94, "change_in_a_larger_supercell_eV": 0.03}]}, "(0/−1)": {"r²SCAN's_level_as_percent_of_HSE06's_gap": 74, "G₀W₀'s_level_above_its_valence_band_eV": 2.54, "as_percent_of_its_gap": 74, "steps": [{"from_charge": -1, "to_charge": 0, "G₀W₀'s_level_with_the_atoms_held_eV": 1.25, "r²SCAN's_relaxation_energy_eV": 1.24, "change_in_a_larger_supercell_eV": 0.05}]}}}}, "HSE06": {"method": {"name": "HSE06 supercell at one k-point, with the atoms relaxed from where r²SCAN left them after a search in PBEsol, and corrected for its size, with r²SCAN's changes of energy in a larger supercell of 130 atoms", "program": "Our DFT code, after the semilocal runs in VASP 6.6.1, with our own scripts for the search, the relaxations and the size correction", "known_error": "As it's run here, against 33 measured levels of 4d and 5d metals on a site (21 in Si or Ge), this method was 0.12 eV off on average, or 10% of the gap (32% at worst), and mostly too high, where guessing mid-gap is 26% off. Any that it didn't find in the gap (6) count as at its edge. That passed our mark. The tests of the method as it's run here weren't blind: the calculation, and our rules for which values count, were refined after results on those cases had been seen, though nothing was fitted to them."}, "values": {"host_band_gap_eV": 3.33, "stable_charges": [3, 2, 1, -1], "further_charges_may_be_stable": true, "transition_levels": [{"charges": "+3/+2", "above_valence_band_eV": 0.29, "below_conduction_band_eV": 3.04}, {"charges": "+2/+1", "above_valence_band_eV": 0.81, "below_conduction_band_eV": 2.52}, {"charges": "+1/-1", "above_valence_band_eV": 2.35}]}}, "DD-RSH-CAM": {"method": {"name": "DD-RSH-CAM supercell at one k-point, with the atoms relaxed from where r²SCAN left them after a search in PBEsol, and corrected for its size, with r²SCAN's changes of energy in a larger supercell of 130 atoms", "program": "Our DFT code, after the semilocal runs in VASP 6.6.1, with our own scripts for the search, the relaxations and the size correction", "known_error": "As it's run here, against 31 measured levels of 4d and 5d metals on a site (21 in Si or Ge), this method was 0.17 eV off on average, or 13% of the gap (32% at worst), and mostly too high, where guessing mid-gap is 25% off. Any that it didn't find in the gap (6) count as at its edge. That passed our mark. It gave no value for 2 more. The tests of the method as it's run here weren't blind: the calculation, and our rules for which values count, were refined after results on those cases had been seen, though nothing was fitted to them."}, "values": {"host_band_gap_eV": 4.27, "stable_charges": [3, 2, 1, 0, -1], "transition_levels": [{"charges": "+3/+2", "above_valence_band_eV": 0.38, "below_conduction_band_eV": 3.88}, {"charges": "+2/+1", "above_valence_band_eV": 1.14, "below_conduction_band_eV": 3.13}, {"charges": "+1/0", "above_valence_band_eV": 2.81, "below_conduction_band_eV": 1.45}, {"charges": "0/-1", "above_valence_band_eV": 2.86, "below_conduction_band_eV": 1.4}], "capture_of_a_carrier": {"charge_before": 0, "captures": "hole", "zero_phonon_line_eV": 2.81, "relaxation_energy_eV": 1.45, "mean_phonon_energy_meV": 64, "huang_rhys_factor": 22.6, "classical_barrier_to_nonradiative_capture_eV": 0.32, "emission_peak_if_radiative_eV": 1.37, "emission_width_at_300_K_eV": 0.78}}}}, "formation_energy_from_the_elements_in_mid_gap": {"about": "The guest comes from its element at 0 K, and any atom that it replaces returns to its own, so no compound limits their chemical potentials. The Fermi level is in the middle of HSE06's gap, and each method has its own lowest charge there. The elements have r²SCAN's structures and magnetic orders in each method, but for weak moments and moves worth under 0.05 eV, and any change that r²SCAN found in a larger supercell is added in each. Unless it's noted otherwise, the r²SCAN and rev-vdW-DF2 values are VASP's, shifted by our DFT code's difference from it on single points in r²SCAN. The HSE06 value comes from the same code and supercells as its levels, with no dispersion forces. The rev-vdW-DF2 value comes from single points in VASP on r²SCAN's structures and spins, at each charge within 0.5 eV of the lowest in r²SCAN. HSE06's and rev-vdW-DF2's formation energies haven't been checked against measurements. HSE06's value rests on elemental Rh, and a hybrid is poorly suited to a metal with partly filled d bands.", "r²SCAN": {"program": "VASP, shifted towards our DFT code", "charge": 1, "energy_eV": 6.91}, "HSE06": {"program": "our DFT code", "charge": 1, "energy_eV": 6.19, "by_charge_with_fermi_level_at_valence_band_top_eV": {"+3": 3.42, "+2": 3.71, "+1": 4.52, "−1": 9.22}}, "rev-vdW-DF2": {"program": "VASP, shifted towards our DFT code", "charge": 1, "energy_eV": 7.06}, "agreement": {"on_the_sign": "they agree", "spread_eV": 0.87, "spread_as_percent_of_the_mean_size": 13}}, "explaining_quantities": {"about": "These are for the first supercell, and the charges that came out stable, except those whose energy is only an estimate. Each functional relaxes from the last one's structure, and stops once it's predicted to gain under 8 meV more (16 in r²SCAN, after its first step), so distances may be a few hundredths of an Å off its own minimum, or still the last one's. One k-point can split bonds that should be equal, by as much as 6% for a soft centre in a narrow gap, and so a splitting of that size doesn't show a real distortion. A guest's move off its site may be false too. Orbitals are Kohn–Sham ones at the supercell's one k-point, which misses the band edges, and count from that functional's own valence-band top with no correction for the cell's charge, so they aren't transition levels. The nearest atoms needn't all be bonded.", "host_band_edges_on_r²SCAN's_structure_with_the_mean_potentials_aligned": {"r²SCAN": {"valence_band_top_eV": 0.0, "conduction_band_bottom_eV": 2.24}, "HSE06": {"valence_band_top_eV": -0.7, "conduction_band_bottom_eV": 2.63}}, "r²SCAN": {"moments_and_shares": "within VASP's atomic spheres", "nearest_atoms_of_the_replaced_atom_Å": {"O": [2.76, 2.76, 2.76, 2.76, 2.76, 2.76, 2.76, 2.76, 2.76, 2.76, 2.76, 2.76]}, "by_charge": {"+3": {"nearest_atoms_Å": {"O": [1.94, 2.01, 2.04, 2.05, 2.09, 2.1, 3.39], "Ti": [2.89, 2.9, 3.3, 3.33], "Sr": [3.23]}, "guest_off_its_site_Å": 0.94, "largest_move_of_a_host_atom_Å": 0.69, "the_cell's_moment_μB": 0, "highest_filled_orbital": {"eV": -0.37, "percent_on_the_guest": 5}, "lowest_empty_orbital": {"eV": 0.73, "percent_on_the_guest": 55}}, "+2": {"nearest_atoms_Å": {"O": [1.92, 2.0, 2.01, 2.01, 2.02, 3.17, 3.19], "Ti": [2.78, 2.8, 3.53], "Sr": [3.34, 3.35]}, "guest_off_its_site_Å": 1.04, "largest_move_of_a_host_atom_Å": 0.46, "the_cell's_moment_μB": 1, "moment_on_the_guest_μB": 0.67, "highest_filled_orbital": {"eV": -0.18, "percent_on_the_guest": 28}, "lowest_empty_orbital": {"eV": 0.31, "percent_on_the_guest": 65}}, "+1": {"nearest_atoms_Å": {"O": [1.93, 2.08, 2.09, 2.09, 2.09, 3.18, 3.18], "Ti": [2.75, 2.76, 3.51], "Sr": [3.3, 3.31]}, "guest_off_its_site_Å": 1.03, "largest_move_of_a_host_atom_Å": 0.37, "the_cell's_moment_μB": 0, "highest_filled_orbital": {"eV": 0.15, "percent_on_the_guest": 66}, "lowest_empty_orbital": {"eV": 2.15, "percent_on_the_guest": 61}}, "0": {"nearest_atoms_Å": {"O": [2.12, 2.12, 2.13, 2.13, 2.22, 3.17, 3.17], "Ti": [2.75, 2.76, 3.47], "Sr": [3.35, 3.36]}, "guest_off_its_site_Å": 0.94, "largest_move_of_a_host_atom_Å": 0.4, "the_cell's_moment_μB": 1, "moment_on_the_guest_μB": 0.81, "highest_filled_orbital": {"eV": 1.12, "percent_on_the_guest": 67}, "lowest_empty_orbital": {"eV": 2.46, "percent_on_the_guest": 34}}, "-1": {"nearest_atoms_Å": {"O": [2.07, 2.07, 2.07, 2.08, 3.32, 3.34, 3.34], "Sr": [2.7], "Ti": [2.75, 2.8, 2.82, 2.83]}, "guest_off_its_site_Å": 1.61, "largest_move_of_a_host_atom_Å": 0.4, "the_cell's_moment_μB": 0, "highest_filled_orbital": {"eV": 1.15, "percent_on_the_guest": 80}, "lowest_empty_orbital": {"eV": 2.73, "percent_on_the_guest": 2}}}}, "HSE06": {"moments_and_shares": "Hirshfeld's and Voronoi's, in our DFT code", "nearest_atoms_of_the_replaced_atom_Å": {"O": [2.76, 2.76, 2.76, 2.76, 2.76, 2.76, 2.76, 2.76, 2.76, 2.76, 2.76, 2.76]}, "by_charge": {"+3": {"nearest_atoms_Å": {"O": [1.9, 1.98, 2.02, 2.04, 2.05, 2.06, 3.4], "Ti": [2.88, 2.89, 3.31, 3.34], "Sr": [3.2]}, "guest_off_its_site_Å": 0.97, "largest_move_of_a_host_atom_Å": 0.71, "the_cell's_moment_μB": 0, "highest_filled_orbital": {"eV": -0.43, "percent_on_the_guest": 2}, "lowest_empty_orbital": {"eV": 1.97, "percent_on_the_guest": 47}}, "+2": {"nearest_atoms_Å": {"O": [1.89, 1.97, 1.98, 1.99, 1.99, 3.2, 3.2], "Ti": [2.78, 2.81, 3.52], "Sr": [3.34, 3.34]}, "guest_off_its_site_Å": 1.06, "largest_move_of_a_host_atom_Å": 0.48, "the_cell's_moment_μB": 1, "moment_on_the_guest_μB": 0.71, "highest_filled_orbital": {"eV": -0.27, "percent_on_the_guest": 7}, "lowest_empty_orbital": {"eV": 1.61, "percent_on_the_guest": 60}}, "+1": {"nearest_atoms_Å": {"O": [1.9, 2.06, 2.06, 2.06, 2.07, 3.18, 3.19], "Ti": [2.77, 2.77, 3.5], "Sr": [3.29, 3.31]}, "guest_off_its_site_Å": 1.04, "largest_move_of_a_host_atom_Å": 0.39, "the_cell's_moment_μB": 0, "highest_filled_orbital": {"eV": 0.03, "percent_on_the_guest": 51}, "lowest_empty_orbital": {"eV": 3.63, "percent_on_the_guest": 41}}, "-1": {"nearest_atoms_Å": {"O": [2.06, 2.06, 2.06, 2.06, 3.34, 3.34, 3.35], "Sr": [2.71], "Ti": [2.74, 2.8, 2.82, 2.84]}, "guest_off_its_site_Å": 1.64, "largest_move_of_a_host_atom_Å": 0.44, "the_cell's_moment_μB": 0, "highest_filled_orbital": {"eV": 1.14, "percent_on_the_guest": 72}, "lowest_empty_orbital": {"eV": 3.91, "percent_on_the_guest": 1}}}}, "DD-RSH-CAM": {"moments_and_shares": "Hirshfeld's and Voronoi's, in our DFT code", "nearest_atoms_of_the_replaced_atom_Å": {"O": [2.76, 2.76, 2.76, 2.76, 2.76, 2.76, 2.76, 2.76, 2.76, 2.76, 2.76, 2.76]}, "by_charge": {"+3": {"nearest_atoms_Å": {"O": [1.88, 1.98, 2.02, 2.04, 2.04, 2.05, 3.4], "Ti": [2.87, 2.88, 3.3, 3.33], "Sr": [3.19]}, "guest_off_its_site_Å": 1.0, "largest_move_of_a_host_atom_Å": 0.69, "the_cell's_moment_μB": 0, "highest_filled_orbital": {"eV": -0.42, "percent_on_the_guest": 1}, "lowest_empty_orbital": {"eV": 2.78, "percent_on_the_guest": 48}}, "+2": {"nearest_atoms_Å": {"O": [1.88, 1.97, 1.97, 1.99, 1.99, 3.2, 3.2], "Ti": [2.78, 2.8, 3.53], "Sr": [3.34, 3.34]}, "guest_off_its_site_Å": 1.06, "largest_move_of_a_host_atom_Å": 0.48, "the_cell's_moment_μB": 1, "moment_on_the_guest_μB": 0.8, "highest_filled_orbital": {"eV": -0.27, "percent_on_the_guest": 2}, "lowest_empty_orbital": {"eV": 2.59, "percent_on_the_guest": 64}}, "+1": {"nearest_atoms_Å": {"O": [1.89, 2.05, 2.06, 2.06, 2.07, 3.19, 3.19], "Ti": [2.76, 2.76, 3.51], "Sr": [3.29, 3.3]}, "guest_off_its_site_Å": 1.05, "largest_move_of_a_host_atom_Å": 0.39, "the_cell's_moment_μB": 0, "highest_filled_orbital": {"eV": -0.21, "percent_on_the_guest": 37}, "lowest_empty_orbital": {"eV": 4.58, "percent_on_the_guest": 39}}, "0": {"nearest_atoms_Å": {"O": [2.12, 2.13, 2.13, 2.14, 2.19, 3.17, 3.17], "Ti": [2.76, 2.76, 3.47], "Sr": [3.34, 3.35]}, "guest_off_its_site_Å": 0.96, "largest_move_of_a_host_atom_Å": 0.38, "the_cell's_moment_μB": 1, "moment_on_the_guest_μB": 0.84, "highest_filled_orbital": {"eV": 0.93, "percent_on_the_guest": 53}, "lowest_empty_orbital": {"eV": 4.71, "percent_on_the_guest": 19}}, "-1": {"nearest_atoms_Å": {"O": [2.06, 2.06, 2.06, 2.06, 3.34, 3.35, 3.36], "Sr": [2.69], "Ti": [2.77, 2.8, 2.82, 2.83]}, "guest_off_its_site_Å": 1.65, "largest_move_of_a_host_atom_Å": 0.44, "the_cell's_moment_μB": 0, "highest_filled_orbital": {"eV": 1.31, "percent_on_the_guest": 80}, "lowest_empty_orbital": {"eV": 4.83, "percent_on_the_guest": 1}}}}}, "structure": {"host": {"relaxed_in": "r²SCAN", "relaxed_by": "our DFT code", "cell": {"a": 3.907}, "sites": [["Sr", "1a", 0, 0, 0], ["Ti", "1b", 0.5, 0.5, 0.5], ["O", "3c", 0, 0.5, 0.5]], "starting_structure": "a measured one from the Crystallography Open Database"}, "defect_in_r²SCAN": {"supercell_vectors_Å": [[3.907, 7.813, 3.907], [3.907, 3.907, -7.813], [-3.907, 7.813, -3.907]], "the_16_nearest_atoms_from_the_guest_by_charge_Å": {"+3": [["O", -1.3, 0.0, -1.44], ["O", -0.58, 0.01, 1.93], ["O", 0.81, -1.4, -1.23], ["O", 0.81, 1.43, -1.22], ["O", -1.04, -1.77, 0.38], ["O", -1.04, 1.78, 0.38], ["Ti", -1.2, -2.08, -1.62], ["Ti", -1.21, 2.08, -1.63], ["Sr", -3.2, 0.02, 0.42], ["Ti", -1.1, 2.01, 2.37], ["Ti", -1.15, -1.99, 2.41], ["O", 0.89, -2.17, 2.44], ["O", 0.9, 2.23, 2.4], ["O", 3.12, 0.02, -1.57], ["O", 2.91, -1.99, 0.44], ["O", 2.94, 2.0, 0.44]], "+2": [["O", -1.37, 0.01, -1.35], ["O", 0.74, -1.51, -1.08], ["O", 0.73, 1.53, -1.07], ["O", -1.08, -1.53, 0.74], ["O", -1.08, 1.55, 0.73], ["Ti", -1.31, -2.07, -1.31], ["Ti", -1.32, 2.09, -1.31], ["O", -1.12, 0.02, 2.97], ["O", 2.98, 0.02, -1.13], ["Sr", -3.26, 0.01, 0.72], ["Sr", 0.73, 0.01, -3.27], ["Ti", -1.18, 1.91, 2.71], ["Ti", 2.72, 1.9, -1.19], ["O", 2.77, -2.09, 0.76], ["Ti", -1.23, -1.89, 2.74], ["O", 0.76, -2.1, 2.77]], "+1": [["O", -1.37, 1.36, 0.0], ["O", -1.11, -0.73, -1.6], ["O", 0.74, 1.1, -1.62], ["O", 0.73, 1.12, 1.61], ["O", -1.1, -0.73, 1.62], ["Ti", -1.29, 1.28, 2.07], ["Ti", -1.3, 1.28, -2.07], ["O", 2.96, 1.16, 0.0], ["O", -1.18, -2.95, 0.02], ["Sr", 0.72, 3.22, -0.01], ["Sr", -3.23, -0.73, 0.01], ["Ti", 2.69, 1.21, 1.9], ["O", 2.73, -0.74, 2.1], ["Ti", 2.7, 1.2, -1.92], ["Ti", -1.23, -2.71, -1.89], ["O", 0.73, -2.75, -2.08]], "0": [["O", 0.69, 1.18, -1.62], ["O", -1.2, -0.68, -1.62], ["O", 0.68, 1.2, 1.62], ["O", -1.18, -0.68, 1.63], ["O", -1.58, 1.56, 0.0], ["Ti", -1.36, 1.34, 1.99], ["Ti", -1.36, 1.35, -1.99], ["O", -1.25, -2.91, 0.01], ["O", 2.93, 1.23, 0.0], ["Sr", 0.65, 3.29, -0.01], ["Sr", -3.3, -0.65, 0.01], ["Ti", 2.62, 1.28, 1.9], ["O", 0.67, -2.69, -2.09], ["O", 2.68, -0.67, 2.11], ["Ti", 2.62, 1.27, -1.91], ["O", 2.7, -0.68, -2.11]], "-1": [["O", -0.19, -0.01, -2.06], ["O", -0.19, -2.07, -0.01], ["O", -0.15, 2.07, -0.02], ["O", -0.17, -0.01, 2.07], ["Sr", -2.7, -0.01, -0.03], ["Ti", -0.36, 1.93, 1.93], ["Ti", -0.35, -1.98, 1.96], ["Ti", -0.34, 1.97, -1.99], ["Ti", -0.36, -1.99, -1.99], ["O", 1.63, -2.05, -2.04], ["O", 1.65, -2.06, 2.04], ["O", 1.64, 2.03, 2.08], ["O", 1.64, 2.04, -2.08], ["O", -2.25, 1.88, 1.84], ["O", -2.26, 1.89, -1.89], ["O", -2.26, -1.93, 1.89]]}}}, "notes": {"on all the methods": ["The perfect crystal gains by a distortion that a defect or a carrier set off in another calculation, so it is probably unstable at 0 K. These numbers count from the undistorted form, and a state whose cell has taken up that distortion comes out too low.", "Charges from +3 to −1 were calculated, in a supercell of 60 atoms whose images lie 9.6 Å apart. There, at one mean-value k-point, away from Γ, VASP relaxed 92 defect structures with PBEsol, and then, with r²SCAN, the best at each charge that the defect held. A relaxation stops, often at its first step in the second functional, once it is predicted to gain under 4 meV more in the first or 8 meV in the second (16 after its first step), and that gain is counted. One that runs out of steps may have up to 50 meV left. The size correction (after Kumagai and Oba) uses a static permittivity taken as over 200. In our DFT code's perturbation theory with r²SCAN a polar vibration is imaginary, at 91i cm⁻¹, so the crystal has no static permittivity of its own, and that vibration is taken as real and very soft. Of the structures in PBEsol, 60 began from random distortions, at charges of +3, +2, +1, 0 and −1, and one of these came to no usable end. Where PBEsol left other forms near the best there, the lowest few were relaxed in r²SCAN too. Last, eight in PBEsol began from the best structure of a nearby charge. That stage found no clearly lower state that is counted.", "Only the nearest neighbours are listed, so longer bonds may be left out.", "Every value leaves out spin–orbit coupling, which in r²SCAN narrows the host's gap by 0.02 eV (1%).", "The host was relaxed with its symmetry kept. On a coarser k-mesh that both codes took, VASP's gap with the supercell's PAW files differs from our DFT code's in HSE06 by −0.077 eV (−2.3%), and in DD-RSH-CAM by −0.089 eV (−2.1%). The conduction-band bottom is set by our DFT code's gap, so depths below it from VASP's cells would change by as much against VASP's own.", "DD-RSH-CAM's share of exact exchange comes from the electronic permittivity in r²SCAN, and wasn't made self-consistent. Fitted to the screening in the random-phase approximation on r²SCAN's bands, its inverse range is 1.43 Å⁻¹.", "The search can still miss a lower structure. In 91 settled defects of a random sample, twelve further random starting structures at each charge that they held lowered the least energy at some Fermi level by over 0.1 eV in 11, in r²SCAN's first supercell. The median of those falls was 0.4 eV (17% of the gap), and the largest 1.9 eV. Counting unstable charges too, 27 of 424 states fell by over 0.1 eV. This record's values include no such further random structures.", "To scale any error here, 0.1 eV is 3% of this crystal's gap in HSE06. The tests and other runs of ours that the methods' notes cite mostly used earlier builds of the programs."], "on r²SCAN": ["Aligned by the mean electrostatic potential, HSE06's valence-band top lies 0.70 eV below r²SCAN's, and its conduction-band bottom 0.39 eV above r²SCAN's, whose gap is 2.24 eV with the supercell's settings. Unless it is said below, a deep level stays put while those edges move, so its depth changes by that edge's shift.", "With r²SCAN, VASP also relaxed the states that are stable or nearly so in a larger supercell, of 130 atoms whose images lie 12.4 Å apart, and corrected them likewise. That changed their energies by −0.13 eV at +3, −0.15 eV at +2, −0.17 eV at +1, −0.14 eV at 0 and −0.09 eV at −1. The results include those changes, while the structures and the relaxation that follows a capture are the first cell's. Any other charge takes the change of the nearest one that was repeated. Counting from the valence-band top, the first cell alone gave (+3/+2) at 0.72 eV; (+2/+1) at 0.99 eV; (+1/0) at 2.38 eV; (0/−1) at 2.42 eV. A still larger cell might move the formation energy by up to as much again, either way.", "At a charge of +1, it has 5 O at 1.93 to 2.09 Å, where Sr had 12 O at 2.76 Å (of which 7 O are now 3.18 to 3.70 Å away), and lies 1.0 Å off the site. At a charge of 0, with one unpaired electron and 81% of the atoms' spin on one Rh, it has 5 O at 2.12 to 2.22 Å, where Sr had 12 O at 2.76 Å (of which 7 O are now 3.17 to 3.60 Å away), and lies 0.9 Å off the site. At a charge of +2, with one unpaired electron and 65% of the atoms' spin on one Rh, it has 5 O at 1.92 to 2.02 Å, where Sr had 12 O at 2.76 Å (of which 7 O are now 3.17 to 3.72 Å away), and lies 1.0 Å off the site. At a charge of +3, it has 6 O at 1.94 to 2.10 Å, where Sr had 12 O at 2.76 Å (of which 6 O are now 3.39 to 3.64 Å away), and lies 0.9 Å off the site. At a charge of −1, it has 4 O at 2.07 Å, where Sr had 12 O at 2.76 Å (of which 8 O are now 3.32 to 4.17 Å away), and lies 1.6 Å off the site.", "At a charge of +2 the defect can capture an electron from the conduction-band bottom, which frees 2.36 eV. The atoms then move, by 1.2 amu^½ Å in mass-weighted distance, and give 0.68 eV to phonons, so the emission peaks at 1.68 eV. Of that relaxation, 0.33 eV is the correction for the cell's size, mostly for the ions' polarisation beyond it. The motion and its forces are only those within the cell. By the forces that set off that motion, the phonons' mean energy is 71 meV, and so the Huang–Rhys factor is 9.6. That makes the band 0.52 eV wide at half its height in the cold, and 0.55 eV at 300 K. The two states' parabolas cross 1.0 eV up, which is the classical barrier to capture without light. Any error in HSE06's gap passes into these energies. The two charges' structures weren't found in matching places and orientations, and copies that are alike in the crystal can differ in energy in this supercell at its one k-point. So the final state was relaxed again from its copy nearest the initial structure, and ended 0.05 eV lower. The forces lead towards that copy, so the relaxation and distance above are to it. Stiff modes rule the phonons' mean energy, so the Huang–Rhys factor is a lower bound. This isn't the light of a transition within Rh's own d or f shells, which wasn't calculated. In our tests of an earlier version of this method in GaN, emission peaks were 0.15 to 0.9 eV too low, or 4 to 26% of its gap.", "Where Rh has a partly filled d or f shell, its levels are less sure, since r²SCAN misplaces such a shell.", "O₂ is taken as no richer than at 1000 K and 1 bar, and all else is at 0 K. With the Fermi level less than 0.74 eV above the valence-band top its energy is below zero, so it would form until it had pushed the Fermi level back.", "The level (+3/+2) lies inside r²SCAN's own valence band, and would leave the gap if it moved with that edge to HSE06's. The charge 0 is stable by only 0.03 eV, which is within this method's error, so it may not be stable at all. In such a compound of Ti, HSE06's gap may be too wide as well as too narrow, and the levels' depths err with it. The edges' error also passes into the formation energies of charged states, and of those with a shallow or localised carrier.", "The chemical potentials rest on energies at 0 K in r²SCAN, by our DFT code, of the elements, the host and any competing phases, each relaxed within its symmetry and searched for lower magnetic states in small cells. Those phases were picked from lists of known and predicted crystals by earlier calculations and learned potentials' estimates, so one may have been missed. Unmeasured cells that seem to be only the host with a little of the guest weren't counted.", "No charge more positive than +3 was calculated, though it may reach one, so a level may be missing, and the formation energy too high."], "on HSE06": ["Our DFT code then relaxed the perfect cell and six of the defect's structures in HSE06, on the same lattice. The perfect cell's atoms hardly moved. The valence-band top is the perfect cell's highest level, moved by HSE06's step from its k-point to the true top, and the gap of 3.3 eV is HSE06's by our DFT code.", "At each structure's end our DFT code searched for a lower electronic state, with the net spin free. The atoms were held in that search, so it can miss a state that is lower only once they have moved. For the states that count it found none more than 0.03 eV lower.", "With r²SCAN, VASP also relaxed the states that are stable or nearly so in a larger supercell, of 130 atoms whose images lie 12.4 Å apart, and corrected them likewise. That changed their energies by −0.13 eV at +3, −0.15 eV at +2, −0.17 eV at +1, −0.14 eV at 0 and −0.09 eV at −1. HSE06 wasn't run in that cell, and its energies at those charges are given the same changes. Any other charge takes the change of the nearest one that was repeated.", "As the Fermi level rises through the gap, the defect's charge goes from +3 to +2, then +1, then −1. (+3/+2) lies 0.29 eV above the valence-band top and 3.04 eV below the conduction-band bottom. (+2/+1) lies 0.81 eV above the valence-band top and 2.52 eV below the conduction-band bottom. (+1/−1) lies 2.35 eV above the valence-band top and 0.98 eV below the conduction-band bottom. It takes more than one electron at once, but there the charge 0 lies 0.07 eV higher, so near that a negative U isn't shown.", "Counting from the valence-band top, the study from r²SCAN's energies, in the same gap, has (+3/+2) at 0.70 eV; (+2/+1) at 0.97 eV; (+1/0) at 2.41 eV; (0/−1) at 2.47 eV.", "At a charge of +1, it has 5 O at 1.90 to 2.07 Å, where Sr had 12 O at 2.76 Å (of which 7 O are now 3.18 to 3.75 Å away), and lies 1.0 Å off the site. At a charge of +2, with one unpaired electron and 67% of the atoms' spin on one Rh, it has 5 O at 1.89 to 1.99 Å, where Sr had 12 O at 2.76 Å (of which 7 O are now 3.20 to 3.79 Å away), and lies 1.1 Å off the site. At a charge of +3, it has 6 O at 1.90 to 2.06 Å, where Sr had 12 O at 2.76 Å (of which 6 O are now 3.40 to 3.70 Å away), and lies 1.0 Å off the site, and 3 O atoms have moved 0.6 to 0.7 Å towards the defect's site. At a charge of −1, it has 4 O at 2.06 Å, where Sr had 12 O at 2.76 Å (of which 8 O are now 3.34 to 4.19 Å away), and lies 1.6 Å off the site.", "The defect's own relaxation in HSE06 gained 0.13 eV at +3, 0.11 eV at +2, 0.08 eV at +1, 0.08 eV at 0 and 0.07 eV at −1.", "The following capture's numbers are only for information, and aren't settled, since one of its two states isn't counted as stable. At a charge of −1 the defect can capture a hole from the valence-band top, which frees 2.28 eV. The atoms then move, by 13.0 amu^½ Å in mass-weighted distance, and give 0.98 eV to phonons, so the emission peaks at 1.29 eV. Of that relaxation, 0.40 eV is the correction for the cell's size, mostly for the ions' polarisation beyond it. The motion and its forces are only those within the cell. By the forces that set off that motion, the phonons' mean energy is 64 meV, and so the Huang–Rhys factor is 15. That makes the band 0.59 eV wide at half its height in the cold, and 0.64 eV at 300 K. The two states' parabolas cross 0.42 eV up, which is the classical barrier to capture without light. Any error in HSE06's gap passes into these energies. The two charges' structures weren't found in matching places and orientations, and copies that are alike in the crystal can differ in energy in this supercell at its one k-point. So the final state was relaxed again from its copy nearest the initial structure, and ended 0.05 eV higher. The forces lead towards that copy, so the relaxation and distance above are to it. This capture is at the level (0/−1), 2.28 eV above the valence-band top and 1.05 eV below the conduction-band bottom. That isn't among the levels above, since the state at a charge of 0 misses being stable by 0.07 eV where it comes nearest. In that state, with one unpaired electron and 79% of the atoms' spin on one Rh, it has 5 O at 2.11 to 2.17 Å, where Sr had 12 O at 2.76 Å (of which 7 O are now 3.19 to 3.69 Å away), and lies 1.0 Å off the site.", "Where Rh has a partly filled d or f shell, its levels are less sure, since its starting structures and spins come from semilocal functionals, and a hybrid too can misplace such a shell. That near the valence-band top, and at so high a charge, (+3/+2) may not lie in the gap at all, given the error of the correction for the cell's size.", "In such a compound of Ti, HSE06's gap may be too wide as well as too narrow, and the levels' depths err with it."], "on DD-RSH-CAM": ["Our DFT code then relaxed the perfect cell and six of the defect's structures in DD-RSH-CAM, on the same lattice. The perfect cell's atoms hardly moved. The valence-band top is the perfect cell's highest level, moved by DD-RSH-CAM's step from its k-point to the true top, and the gap of 4.3 eV is DD-RSH-CAM's by our DFT code. DD-RSH-CAM's share of exact exchange falls from 100% at short range to 18% at long range, which is the inverse of the crystal's electronic permittivity, and is half way between at 0.3 Å. Where a band edge is made of d levels whose shell isn't full, DD-RSH-CAM's gap can be far too wide: by 1 to 3 eV in the monoxides from MnO to NiO (Liu et al., 2020, J. Phys.: Condens. Matter 32, 015502). In our tests it is 0.7 eV too wide in TiO₂, whose shell is empty, and in LiCoO₂, whose cobalt has no moment, it is 6.5 eV where HSE06 gives 4.2.", "At each structure's end our DFT code searched for a lower electronic state, with the net spin free. The atoms were held in that search, so it can miss a state that is lower only once they have moved. For the states that count it found none more than 0.03 eV lower.", "With r²SCAN, VASP also relaxed the states that are stable or nearly so in a larger supercell, of 130 atoms whose images lie 12.4 Å apart, and corrected them likewise. That changed their energies by −0.13 eV at +3, −0.15 eV at +2, −0.17 eV at +1, −0.14 eV at 0 and −0.09 eV at −1. DD-RSH-CAM wasn't run in that cell, and its energies at those charges are given the same changes. Any other charge takes the change of the nearest one that was repeated.", "As the Fermi level rises through the gap, the defect's charge goes from +3 to +2, then +1, then 0, then −1. (+3/+2) lies 0.38 eV above the valence-band top and 3.88 eV below the conduction-band bottom. (+2/+1) lies 1.14 eV above the valence-band top and 3.13 eV below the conduction-band bottom. (+1/0) lies 2.81 eV above the valence-band top and 1.45 eV below the conduction-band bottom. (0/−1) lies 2.86 eV above the valence-band top and 1.40 eV below the conduction-band bottom.", "Counting from the valence-band top, the study from r²SCAN's energies, in HSE06's gap of 3.3 eV, has (+3/+2) at 0.70 eV; (+2/+1) at 0.97 eV; (+1/0) at 2.41 eV; (0/−1) at 2.47 eV. That puts (+3/+2) 2.63 eV, (+2/+1) 2.36 eV, (+1/0) 0.92 eV and (0/−1) 0.86 eV below HSE06's conduction-band bottom.", "At a charge of +1, it has 5 O at 1.89 to 2.07 Å, where Sr had 12 O at 2.76 Å (of which 7 O are now 3.19 to 3.79 Å away), and lies 1.1 Å off the site. At a charge of +2, with one unpaired electron and 71% of the atoms' spin on one Rh, it has 5 O at 1.88 to 1.99 Å, where Sr had 12 O at 2.76 Å (of which 7 O are now 3.20 to 3.82 Å away), and lies 1.1 Å off the site. At a charge of 0, with one unpaired electron and 80% of the atoms' spin on one Rh, it has 5 O at 2.12 to 2.19 Å, where Sr had 12 O at 2.76 Å (of which 7 O are now 3.17 to 3.68 Å away), and lies 1.0 Å off the site. At a charge of +3, it has 6 O at 1.88 to 2.05 Å, where Sr had 12 O at 2.76 Å (of which 6 O are now 3.40 to 3.74 Å away), and lies 1.0 Å off the site. At a charge of −1, it has 4 O at 2.06 Å, where Sr had 12 O at 2.76 Å (of which 8 O are now 3.34 to 4.19 Å away), and lies 1.6 Å off the site.", "The defect's own relaxation in DD-RSH-CAM gained 0.22 eV at +3, 0.16 eV at +2, 0.11 eV at +1, 0.10 eV at 0 and 0.08 eV at −1.", "At a charge of 0 the defect can capture a hole from the valence-band top, which frees 2.81 eV. The atoms then move, by 1.8 amu^½ Å in mass-weighted distance, and give 1.45 eV to phonons, so the emission peaks at 1.37 eV. Of that relaxation, 0.35 eV is the correction for the cell's size, mostly for the ions' polarisation beyond it. The motion and its forces are only those within the cell. By the forces that set off that motion, the phonons' mean energy is 64 meV, and so the Huang–Rhys factor is 23. That makes the band 0.72 eV wide at half its height in the cold, and 0.78 eV at 300 K. The two states' parabolas cross 0.32 eV up, which is the classical barrier to capture without light. Any error in DD-RSH-CAM's gap passes into these energies. Stiff modes rule the phonons' mean energy, so the Huang–Rhys factor is a lower bound. This isn't the light of a transition within Rh's own d or f shells, which wasn't calculated. This hybrid's light, as it's calculated here, wasn't checked against measurement.", "Where Rh has a partly filled d or f shell, its levels are less sure, since its starting structures and spins come from semilocal functionals, and a hybrid too can misplace such a shell.", "The charge 0 is stable by only 0.02 eV, which is within this method's error, so it may not be stable at all."]}, "run_times": ["HSE06 single point, with a search for lower states, in our DFT code, 2 runs (60 atoms): 207 to 538 s each on 8 vCPUs (AMD EPYC).", "HSE06 relaxation, with a search for lower states, in our DFT code, 8 runs (60 atoms): 83 to 1,889 s each on 8 vCPUs (AMD EPYC, Intel Xeon).", "HSE06 band edges of the host in our DFT code (5 atoms): 6 s on 16 vCPUs (AMD EPYC).", "DD-RSH-CAM single point, with a search for lower states, in our DFT code, 2 runs (60 atoms): 386 to 606 s each on 8 vCPUs (AMD EPYC, Intel Xeon).", "DD-RSH-CAM relaxation, with a search for lower states, in our DFT code, 7 runs (60 atoms): 120 to 4,117 s each on 8 vCPUs (AMD EPYC, Intel Xeon).", "DD-RSH-CAM band edges of the host in our DFT code (5 atoms): 7 s on 16 vCPUs (AMD EPYC).", "HSE06 single point of a reference in our DFT code, 2 runs (1 atoms): 17 to 18 s each on 8 vCPUs (AMD EPYC).", "r²SCAN single point, with a search for lower states, in our DFT code, 6 runs (60 atoms): 43 to 367 s each on 8 vCPUs (AMD EPYC, Intel Xeon).", "r²SCAN single point of a reference in our DFT code, 2 runs (1 atoms): 3 s each on 8 vCPUs (AMD EPYC).", "G₀W₀ of the host in our DFT code (5 atoms): 16 s on 16 vCPUs (Intel Xeon).", "G₀W₀ of a doped supercell in our DFT code, 3 runs (60 atoms): 41 to 127 s each on 16 vCPUs (AMD EPYC, Intel Xeon)."]}